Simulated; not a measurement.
{"material": "A free film of brookite (Pbca) TiO2 with (100) faces, 2 layers of cations thick, at its crystal's own lattice, bare", "series": ["A free film of brookite (Pbca) TiO2 with (100) faces, at its crystal's own lattice, bare. What changes is the thickness."], "method": "Plane-wave PAW DFT in VASP 6.6.1, with static nuclei and a 600 eV cutoff, on a neutral periodic film of Ti4O8 with 14 Å of vacuum and a dipole correction. It was cut from the crystal's r²SCAN+rVV10 structure (indexed on a cell of 9.167, 5.441 and 5.123 Å at 90.0°, 90.0° and 90.0°), with a face of 5.123 × 5.441 Å at 90.0°. Energies are on a 2×2 k-mesh that is shifted off Γ. Levels are on a 2×2 one with Γ, which can miss a band's edge, and so are HSE06's energies, as differences from r²SCAN+rVV10's. One-shot HSE06 is HSE06's energy and levels on r²SCAN+rVV10's orbitals, without self-consistency. There is no vibrational energy, substrate or electrode. The learned potential PET-MAD, with an electrostatic term of ours, relaxed 366 arrangements of a face on 2 cuts between the layers of cations, with the inside held, and then 32 whole films. It also relaxed 2 starts made from the forms that like films take at another thickness or strain, in a smaller cell or in a like compound. With steps from PET-MAD, r²SCAN+rVV10 relaxed 4 structures, and this is the lowest. The others ended +0.36, +0.36 and +1.18 eV from it. One that only DFT keeps may have little or no barrier against leaving its phase. No larger cell was searched, and no other phase unless this film or a like one fell into it. Every atom was free, with no symmetry. The other functionals' values are single points on that structure and on its crystal's. By our own marks, a film keeps its phase if at most a twentieth of its middle layers' bonds break, as few are new, and as vectors they lie within 0.35 Å of the crystal's on average. A bond that moves by over 1.2 Å counts as broken.", "known_errors": ["r²SCAN+rVV10's bare surface energies, as means over Wulff shapes, against 17 measured on oxides, nearly all by calorimetry on powders: 28% off on average (our mark is 25%), and 7 are too large in size; the changes between them are 79% off (mark 50%), and 37 of 49 go the right way. This missed our marks. The measurements disagree too: monoclinic ZrO2 has 3.45 J/m² by its heat of solution (Radha et al., 2009), and 1.93 by that of adsorbing water (Drazin and Castro, 2015).", "r²SCAN+rVV10's shifts of the outer atoms, against 18 from diffraction on TiO2, Al2O3, MgO and ZnO: 64% off on average (our mark is 40%), and 12 are too large in size; 16 of 18 have the right sign. This missed our marks.", "The crystals' ionisation energies in HSE06, one-shot or self-consistent, against 9 from photoemission on oxides and GaN: 7% off on average (our mark is 10%), and 3 are too large in size; the changes between them are 71% off (mark 50%), and 24 of 27 go the right way. This missed our marks.", "A search with twice the effort, from another seed, found a lower form, by over 0.02 J/m², in 0 of 40 bare films that keep their phase. The largest gain was 0.00 J/m², or 0% of their mean surface energy.", "The records give the forms so found, but a film with no such start may have missed as much.", "In PBEsol, Quantum ESPRESSO's energies for each area differ from VASP's by 1.1% on average, in 82 of our bare films.", "On average over the 83 of our bare TiO2 films that had both, one-shot HSE06 differs from self-consistent HSE06 by 1.2% in the energy for each area, -0.04 eV (-0.4%) in the ionisation energy and +0.40 eV (+10.1%) in the gap.", "All these functionals put the anatase, brookite and α-PbO₂-type crystals under rutile, but calorimetry has the first two 27 and 7 meV per cation over it (Ranade et al., 2002), so comparisons of TiO2's phases are biased against rutile."], "doubts": ["Some of these results are doubtful; see the notes after them."], "thickness_at_the_crystal's_density_nm": 0.46, "r²SCAN+rVV10_phase": "Of the 12 bonds that its middle has as cut, it has broken 6, and it has made 2 new. As vectors they lie 1.00 Å from the crystal's. The coordination there is 4.3. So it has left its phase, as it was cut.", "energies": {"about": "The film's energy over that of its crystal, for the area of its two faces, so it's their mean.", "excess_energy_J_per_m2": {"r²SCAN+rVV10": 1.002, "r²SCAN": 0.805, "PBEsol": 0.694, "LDA": 0.918, "one-shot HSE06": 0.643, "HSE06": 0.653, "spread_as_percent_of_the_main_value": 36}, "the_compound's_usual_phase": "rutile (P4₂/mnm)", "the_film's_energy_over_that_phase's_crystal_meV_per_cation": {"r²SCAN+rVV10": 856.2, "r²SCAN": 672.0, "PBEsol": 561.7, "LDA": 766.9, "one-shot HSE06": 517.0, "HSE06": 526.8}, "its_own_crystal's_part_of_that_meV_per_cation": {"r²SCAN+rVV10": -15.8, "r²SCAN": -28.7, "PBEsol": -41.9, "LDA": -31.7, "one-shot HSE06": -42.7, "HSE06": -41.7}}, "r²SCAN+rVV10_stress": {"about": "The film's stress beyond its crystal's, as the mean of its two faces. It's positive where a face would shrink, and x is along the cell's first axis.", "excess_stress_N_per_m": {"xx": -1.14, "yy": -1.79, "xy": 0.0}}, "levels_eV": {"the_top's_vacuum_over_the_bottom's": {"r²SCAN+rVV10": 0.0, "r²SCAN": 0.0, "PBEsol": 0.0, "LDA": 0.0, "HSE06": 0.0}, "about_the_edges": "Against the vacuum beside each face. The film's own edges are its last filled and first empty levels, wherever in the film they lie.", "the_film's_own_edges": {"r²SCAN+rVV10": {"top": {"ionisation_energy": 8.67, "electron_affinity": 4.71}, "bottom": {"ionisation_energy": 8.67, "electron_affinity": 4.71}, "gap": 3.95}, "one-shot HSE06": {"top": {"ionisation_energy": 9.37, "electron_affinity": 3.82}, "bottom": {"ionisation_energy": 9.37, "electron_affinity": 3.82}, "gap": 5.55}, "HSE06": {"top": {"ionisation_energy": 9.44, "electron_affinity": 4.26}, "bottom": {"ionisation_energy": 9.44, "electron_affinity": 4.26}, "gap": 5.18}}}, "r²SCAN+rVV10_structure": {"about": "Coordinations are Hoppe's effective ones, with their weighted bond lengths. An anion's charge is Bader's, with its hydrogens'. A face's anions are those down to 1.2 Å under its outer layer of cations.", "space_group_within_0.05_A": "P2_1/c", "its_cut_leaves_two_like_faces": true, "the_crystal": {"coordination": 5.8, "bond_A": 1.943, "bader_charge_e": 2.35, "anions": ["16 O on 3 cations at 1.96 Å, -1.18 e"]}, "layers_of_cations_from_the_top": {"coordination": [4.3, 4.3], "bond_A": [1.849, 1.849], "bader_charge_e": [2.25, 2.25]}, "spacings_between_them_A": [1.946], "their_changes_from_the_crystal's_percent": [-12.3], "each_face's_anions_and_any_foreign_ones_inside": {"top": ["2 O on 2 cations at 1.81 Å, -1.05 e", "2 O on 3 cations at 1.98 Å, -1.19 e"], "bottom": ["2 O on 2 cations at 1.81 Å, -1.05 e", "2 O on 3 cations at 1.98 Å, -1.19 e"]}, "cell_A": [[5.123, 0.0, 0.0], [0.0, 5.441, 0.0], [0.0, 0.0, 18.0]], "fractional_positions": {"O": "0.9810 0.6961 0.6110; 0.1161 0.1961 0.6110; 0.4874 0.8939 0.5222; 0.6097 0.3939 0.5222; 0.9874 0.1083 0.4778; 0.1097 0.6084 0.4778; 0.6161 0.8062 0.3890; 0.4810 0.3062 0.3890", "Ti": "0.1449 0.9245 0.5541; 0.9522 0.4245 0.5541; 0.6449 0.0778 0.4460; 0.4522 0.5778 0.4459"}}, "notes_on_the_results": {"doubts": ["This film has left the phase that it was cut from, so its values are those of what it became, and its energy for each area isn't that phase's surface energy. "]}, "run_times": ["a crystal's r²SCAN+rVV10 relaxation in VASP, with steps from PET-MAD, 2 runs (12 to 24 atoms): 394 to 976 s each on 16 vCPUs (AMD EPYC, Intel Xeon).", "a search of the faces with the learned potential PET-MAD, 2 runs (12 atoms): 87 to 177 s each on 16 vCPUs (AMD EPYC).", "a film's r²SCAN+rVV10 relaxation in VASP, with steps from PET-MAD, 4 runs (12 atoms): 286 to 761 s each on 8 vCPUs (AMD EPYC, Intel Xeon).", "relaxations with the learned potential PET-MAD (12 atoms): 25 s on 8 vCPUs (AMD EPYC).", "a film's single points in VASP, in r²SCAN+rVV10, r²SCAN, PBEsol and the LDA, with Bader's charges by critic2 (12 atoms): 263 s on 8 vCPUs (AMD EPYC).", "a film's one-shot HSE06 single point in VASP, after one in r²SCAN+rVV10 (12 atoms): 129 s on 16 vCPUs (AMD EPYC).", "a film's HSE06 single point in VASP, after one in r²SCAN+rVV10 (12 atoms): 340 s on 16 vCPUs (AMD EPYC).", "a crystal's single points in VASP, in r²SCAN+rVV10, r²SCAN, PBEsol and the LDA, with Bader's charges by critic2, 2 runs (6 to 24 atoms): 170 to 459 s each on 8 vCPUs (AMD EPYC).", "a crystal's one-shot HSE06 single point in VASP, after one in r²SCAN+rVV10, 2 runs (24 atoms): 167 to 318 s each on 16 vCPUs (AMD EPYC).", "a crystal's HSE06 single point in VASP, after one in r²SCAN+rVV10, 3 runs (6 to 24 atoms): 2,179 to 6,388 s each on 32 vCPUs (AMD EPYC).", "a crystal's single points in VASP, in r²SCAN+rVV10, r²SCAN, PBEsol and the LDA, with Bader's charges by critic2 (24 atoms): 640 s on 16 vCPUs (AMD EPYC).", "a crystal's r²SCAN+rVV10 relaxation in VASP, with steps from PET-MAD, 2 runs (6 atoms): 218 to 370 s each on 8 vCPUs (AMD EPYC, Intel Xeon).", "a crystal's one-shot HSE06 single point in VASP, after one in r²SCAN+rVV10 (6 atoms): 351 s on 8 vCPUs (AMD EPYC)."]}